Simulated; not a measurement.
{"formula": "Cs2K2HgBi2", "space_group": "R-3m", "property": "band gap", "method": {"name": "HSE06, without phonons or spin–orbit coupling, but for the values that name the coupling", "program": "dft", "known_error": "In our tests on 56 compounds of Tl, Pb or Bi, HSE06 without spin–orbit coupling missed the measured gap by 0.5 eV on average, and was usually too wide."}, "notes": ["The change that spin–orbit coupling makes to the gap is from HSE06 made self-consistent with it.", "In our tests on 16 gaps under 4 eV, HSE06 with the coupling was 0.2 eV narrower than measured on average, and it can be 1 eV narrower in an ionic crystal.", "Coordinates of k are in the reciprocal axes of the conventional cell.", "The remaining notes are on the crystal's structure and ground state.", "The ground state's two gaps alone don't show whether spin–orbit coupling has inverted the bands."], "caution": "Some of these results are doubtful; see the notes after them.", "values": {"band_gap_eV": 0.99, "gap_type": "indirect", "valence_top_at": "zone-boundary point k = (0, 0.5, 1)", "conduction_bottom_at": "Γ", "least_direct_gap_eV": 1.18, "least_direct_gap_at": "Γ", "band_gap_with_spin_orbit_eV": 0.69, "least_direct_gap_with_spin_orbit_eV": 0.72}, "structure": {"cell": {"a": 6.349, "c": 29.935}, "sites": [["Cs", "6c", 0, 0, 0.3761], ["K", "6c", 0, 0, 0.2087], ["Hg", "3a", 0, 0, 0], ["Bi", "6c", 0, 0, 0.0919]], "relaxed_in": "r²SCAN+rVV10", "starting_structure": "a calculated one from the Open Quantum Materials Database"}, "ground_state": {"method": "r²SCAN+rVV10", "program": "dft", "energy_above_hull_meV_per_atom": 12, "band_gap_eV": 0.76, "band_gap_with_spin_orbit_eV": 0.52, "magnetic_order": "none"}, "notes_on_the_results": {"notes": ["In so narrow a gap the coupling may have inverted the bands, which this calculation doesn't check."]}, "run_times": {"this_property": ["HSE06 single point with band energies, 3 runs (7 atoms): from 20 s (36 k-points, bands at 2 k-points) to 25 s (49 k-points, bands at 3 k-points) on 16 vCPUs (Intel Xeon), summing to 69 s.", "HSE06+SOC single point with band energies (7 atoms, 36 k-points, bands at 1 k-point): 2.2 min on 16 vCPUs (Intel Xeon).", "Together these used 53 vCPU-minutes."]}}